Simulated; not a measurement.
{"formula": "Mg2SnO4", "space_group": "Fd-3m", "property": "vacancy", "of": {"defect": "O vacancy", "charge": 0}, "method": {"name": "r²SCAN supercell, relaxed in a fixed cell", "program": "dft", "known_error": "In 25 pure metals the vacancy's energy was 0.3 eV from the measured one on average and up to 1.1 eV off, and O's in twelve oxides 0.8 eV and up to 1.9; no alloy or metallic compound was checked, and of magnetic compounds only two oxides, whose O vacancies were 0.3 and 0.9 eV too high."}, "notes": ["It is in a supercell of 84 atoms that repeats every 10.5 Å.", "In the compound the chemical potential of O is at most its element's, and wherever it is lower, the vacancy costs less by as much.", "Only the neutral defect was calculated, though in a crystal with a gap a charged one may cost less.", "The values leave out spin–orbit coupling.", "The remaining notes are on the crystal's structure and ground state.", "The gap in r²SCAN is typically 20 to 30% too narrow, by our tests."], "caution": "The crystal's structure or ground state is in some doubt; see the notes after the results.", "structure": {"origin_choice": 2, "cell": {"a": 8.572}, "sites": [["Mg", "16c", 0, 0, 0], ["Sn", "8b", 0.375, 0.375, 0.375], ["O", "32e", 0.2424, 0.2424, 0.2424]], "relaxed_in": "r²SCAN", "starting_structure": "a calculated one from the Alexandria database"}, "values": {"formation_energy_with_its_atom_put_in_its_element_eV": 3.98, "the_same_with_no_atom_moved_eV": 4.72, "element_as": "O₂ molecules", "change_of_net_moment_muB": 0.0}, "ground_state": {"method": "r²SCAN", "program": "dft", "energy_above_hull_meV_per_atom": 37, "magnetic_order": "none"}, "notes_on_the_results": {"notes": ["Relaxing moves the nearest atoms: 1 Sn by 0.25 Å inwards; 3 Mg by 0.14 Å outwards.", "The crystal's gap in r²SCAN is 2.73 eV, and the vacancy leaves 2.0 electrons in it, about 1.3 eV above the valence band.", "A learned potential (PET-OMat) gave DFT its first guess, and found no other low minimum by pushing the atoms around this vacancy.", "The remaining notes are on the crystal's structure and ground state.", "The crystal lies 37 meV per atom above another structure of this formula, one from Alexandria in space group P4_122."]}, "run_times": {"this_property": ["The learned potential PET-OMat, relaxations of a supercell with a vacancy (83 atoms, 1 defect position): 65 s on 16 vCPUs (AMD EPYC).", "r²SCAN relaxation in a fixed cell, 2 runs (6 k-points, 5 steps): 21 s (84 atoms) and 22 s (83 atoms) on 16 vCPUs (AMD EPYC).", "r²SCAN single point, 4 runs (83 atoms): from 17 s (6 k-points) to 56 s (3×3×3 k-mesh) on 16 vCPUs (AMD EPYC), summing to 2.3 min.", "r²SCAN single point, 2 runs (14 atoms): 6 s (36 k-points) and 13 s (162 k-points) on 4 vCPUs (AMD EPYC).", "Together these used 67 vCPU-minutes.", "Its runs, timed or not, include those on the perfect crystal, but not any shared ones behind its element's energy."]}}